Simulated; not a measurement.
{"formula": "La6P2Se3S", "space_group": "C2/m", "property": "optical response and colour of a metal", "method": {"name": "r²SCAN+rVV10", "program": "dft", "known_error": "In our tests on 21 metals, its reflectance near 633 nm missed the measured one by 4 percentage points in the median, but by 19 to 28 in copper, TiN and AuAl₂, and in an earlier test by 38 in VN."}, "notes": ["The spectrum is that of independent particles, without local fields or spin–orbit coupling. The free electrons' damping isn't calculated, but taken as 0.1 eV. The transitions between bands are smeared by 0.1 eV, and their lifetimes, which would smooth peaks and dips, are left out.", "A reflectance is a flat surface's at normal incidence, and the colour is that of its mirror reflection in daylight. They and ε are means over polarisations. The film is free-standing and has that mean ε, and the sunlight is AM1.5G. The sphere is far smaller than the wavelength, and a value for a range is a mean over photon energy. The dip is the lowest clear local minimum from 390 to 750 nm, and its place is only rough.", "r²SCAN+rVV10 misplaces the f levels of La, so the transitions from or to them are unreliable.", "The lowest plasmon is taken as the first energy at which ε₁ rises through zero with an ε₂ under 2, or under 5 if that zero is sharp. The strongest peak of energy loss can lie far higher."], "structure": {"cell": {"a": 18.652, "b": 4.253, "c": 8.564, "beta": 103.93}, "sites": [["La", "4i", 0.1639, 0, 0.5936], ["La", "4i", 0.1707, 0, 0.074], ["La", "4i", 0.4959, 0, 0.2573], ["P", "4i", 0.3341, 0, 0.1683], ["Se", "2a", 0, 0, 0], ["Se", "4i", 0.3336, 0, 0.6663], ["S", "2c", 0, 0, 0.5]], "relaxed_in": "r²SCAN+rVV10", "starting_structure": "a calculated one from the Alexandria database"}, "values": {"unscreened_plasma_energy_of_free_electrons_eV": 3.75, "least_unscreened_plasma_energy_over_polarisations_eV": 3.37, "polarisation_of_plasmon_and_onset": "in the direction in which the crystal conducts best", "lowest_plasmon_eV": 1.74, "interband_onset_eV": null, "width_of_clear_window_above_plasmon_eV": 0.07, "reflectance_percent": {"450 nm": 24, "550 nm": 15, "633 nm": 7, "650 nm": 7}, "permittivity_at_633_nm": {"ε1": 2.0, "ε2": 1.4}, "dip_in_reflectance": {"wavelength_nm": 650, "reflectance_percent": 7}, "interband_ε2": {"0.5 eV": 28, "0.75 eV": 11, "1 eV": 3.5, "1.25 eV": 1.8, "1.5 eV": 1.1, "2 eV": 1.2, "3 eV": 4.1, "5 eV": 6.8}, "colour_CIELAB": {"L*": 45, "a*": -9, "b*": -18, "C*": 20}, "sunlight_absorbed_by_an_opaque_piece_percent": 53, "daylight_through_a_10_nm_film_percent": 79, "width_of_hyperbolic_range_eV": 0.0, "absorption_of_a_small_sphere_in_water_um2_per_um3": {"400 to 700 nm": 11, "700 to 1350 nm": 29}, "mean_interband_ε2_from_800_to_2500_nm": 8.0}, "ground_state": {"method": "r²SCAN+rVV10", "program": "dft", "energy_above_hull_meV_per_atom": 2, "magnetic_order": "none"}, "notes_on_the_results": {"notes": ["The free electrons' plasma energy is 3.75 eV (3.9 along b, 3.9 at 51° from c and 3.4 at 38° from a). The plasmon is given for light polarised in the direction in which the crystal conducts best. With the transitions between bands, the lowest plasmon lies at 1.74 eV, where that polarisation's ε₁ rises through zero and ε₂, with the free electrons' part, is 1.2.", "Up to 8 eV, the mean ε₂ of the transitions between bands has local peaks of 4.8 at 2.8 eV and 8.6 at 5.6 eV. For light polarised in the direction in which the crystal conducts best, the ε₂ of the transitions between bands is already over 1 at 0.3 eV, the lowest energy that is looked at, so no onset is given. But it falls under 1 higher up. Counting only energies below 5 eV, it stays there longest from 1.27 eV, and that stretch ends at 1.81 eV. It stays under 1 from the plasmon up to 1.81 eV, which is a clear window of 0.07 eV, less than the transitions are smeared by.", "Between 0.5 and 5 eV, a small sphere of it in water absorbs with its most prominent peak at 1.50 eV, where its cross-section for each volume is 112 μm² per μm³ and ε is −3.4 + 1.2i. The sphere's plasmon needs ε₁ near −3.5 and a small ε₂.", "From 6.84 eV to 7.05 eV, ε₁ is negative for one polarisation and positive for another. But to count as hyperbolic it has to be larger in size than ε₂ in both, and no such range is 0.05 eV wide. Within that stretch it comes nearest at 6.96 eV, where ε is −0.56 + 7.9i along b and 0.60 + 7.9i at 5° from c."]}, "run_times": {"this_property": ["r²SCAN+rVV10 single point with independent-particle optics (12 atoms, 200 k-points, 162 empty bands, k·p interpolation between the k-points): 77 min on 16 vCPUs (AMD EPYC)."]}}